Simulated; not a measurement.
{"formula": "Cs4TeSe", "space_group": "P4/mmm", "property": "band gap", "method": {"name": "HSE06, without phonons or spin–orbit coupling, but for the values that name the coupling", "program": "dft", "known_error": "In our tests on 150 semiconductors to which it gave 1 to 4 eV, HSE06 missed the measured gap by 0.3 eV on average, and was up to about 1 eV too narrow in ionic ones."}, "notes": ["The change that spin–orbit coupling makes to the gap is from HSE06 made self-consistent with it.", "In our tests on 16 gaps under 4 eV, HSE06 with the coupling was 0.2 eV narrower than measured on average, and it can be 1 eV narrower in an ionic crystal."], "structure": {"cell": {"a": 6.062, "c": 8.664}, "sites": [["Cs", "4i", 0, 0.5, 0.2635], ["Te", "1a", 0, 0, 0], ["Se", "1d", 0.5, 0.5, 0.5]], "relaxed_in": "r²SCAN+rVV10", "starting_structure": "a calculated one from the Open Quantum Materials Database"}, "values": {"band_gap_eV": 2.63, "gap_type": "direct", "valence_top_at": "Γ", "conduction_bottom_at": "Γ", "least_direct_gap_eV": 2.63, "band_gap_with_spin_orbit_eV": 2.49, "least_direct_gap_with_spin_orbit_eV": 2.49}, "ground_state": {"method": "r²SCAN+rVV10", "program": "dft", "energy_above_hull_meV_per_atom": 25, "band_gap_eV": 2.01, "band_gap_with_spin_orbit_eV": 1.93, "magnetic_order": "none"}, "run_times": {"this_property": ["HSE06 single point, 2 runs (6 atoms): 7 s (18 k-points) and 10 s (32 k-points) on 16 vCPUs.", "HSE06+SOC single point (6 atoms, 18 k-points): 47 s on 16 vCPUs (Intel Xeon).", "Together these used 17 vCPU-minutes."]}}